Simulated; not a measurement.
{"formula": "MnAu2", "space_group": "I4/mmm", "property": "phonon spectrum", "method": {"name": "harmonic phonons by finite displacements in r²SCAN", "program": "The DFT code for the forces and phonopy 4.13 for the interpolation, with our own scripts for the force constants and sums", "known_error": "In our tests on crystals that r²SCAN makes magnetic metals, the highest optical frequency at Γ, without any longitudinal shift, was typically 4% from the measured one and at worst 19% (12 crystals), but it gave a stable ferromagnet (hcp Co) a large imaginary mode in two programs."}, "notes": ["The force constants are from frozen waves at 13 distinct wavevectors, on a superlattice that is at least 13 Å across.", "The electrons are smeared by 0.15 eV, which weakens any anomaly that comes from the Fermi surface.", "The sums over the modes are given whether or not the crystal survives to each temperature, and leave out anharmonicity, thermal expansion, the electrons' part and the spins' part.", "The k-points can move a metal's low modes far: in our tests a denser mesh raised one by half in one metal, and made a large imaginary one real in another.", "An instability that the Fermi surface causes between the calculated wavevectors could be missed, as could a weak one to a uniform strain.", "The Debye temperature is that of a Debye spectrum with the same mean frequency, and can lie far from the usual one, which rests on the sound waves.", "The dispersion's lines are in the reciprocal axes of the conventional cell, and run from Γ up to the wave that doubles the primitive cell. A point with * is interpolated, which is least sure for the lowest branches, and can make a real mode imaginary.", "Wavevectors q are in the reciprocal axes of the conventional cell.", "The values leave out spin–orbit coupling.", "The remaining notes are on the crystal's structure and ground state.", "r²SCAN can give a metal moments that are too large, or that the real one lacks, and can choose the wrong order.", "r²SCAN's large moments on Mn made several metals' volumes over 5% too large in our tests."], "caution": "The crystal's structure or ground state is in some doubt; see the notes after the results.", "values": {"has_imaginary_modes": false, "highest_frequency_cm-1": 206, "optical_frequencies_at_gamma_cm-1": [100, 100, 141, 165, 177, 177], "frequencies_at_zone_boundary_cm-1": {"q = (1/2, 1/2, 0)": [22, 53, 76, 91, 112, 125, 158, 188, 198], "q = (1/2, 0, 1/2)": [53, 59, 79, 82, 112, 115, 168, 176, 206], "q = (0, 0, 1)": [59, 59, 83, 83, 99, 118, 176, 180, 180]}, "dispersion_cm-1": {"(ζ, 0, 0)": {"ζ = 0": [0, 0, 0, 100, 100, 141, 165, 177, 177], "ζ = 1/4*": [43, 52, 65, 89, 94, 126, 171, 175, 195], "ζ = 1/2": [42, 77, 79, 82, 93, 126, 169, 175, 206], "ζ = 3/4*": [37, 66, 73, 86, 104, 128, 173, 174, 192], "ζ = 1": [59, 59, 83, 83, 99, 118, 176, 180, 180]}, "(ζ, ζ, 0)": {"ζ = 0": [0, 0, 0, 100, 100, 141, 165, 177, 177], "ζ = 1/8*": [14, 32, 59, 90, 102, 132, 168, 178, 185], "ζ = 1/4": [18, 52, 75, 85, 106, 130, 166, 181, 191], "ζ = 3/8*": [19, 51, 77, 86, 110, 132, 160, 186, 194], "ζ = 1/2": [22, 53, 76, 91, 112, 125, 158, 188, 198]}, "(0, 0, ζ)": {"ζ = 0": [0, 0, 0, 100, 100, 141, 165, 177, 177], "ζ = 1/4*": [19, 19, 33, 99, 99, 138, 168, 178, 178], "ζ = 1/2": [37, 37, 63, 94, 94, 133, 173, 179, 179], "ζ = 3/4*": [52, 52, 87, 88, 88, 125, 176, 180, 180], "ζ = 1": [59, 59, 83, 83, 99, 118, 176, 180, 180]}}, "density_of_states": {"bin_width_cm-1": 20, "percent_of_modes": [0, 5, 13, 15, 14, 11, 9, 0, 18, 13, 3]}, "mean_frequency_cm-1": 114, "mean_frequency_by_element_cm-1": {"Mn": 169, "Au": 87}, "debye_temperature_of_the_mean_frequency_K": 220, "widest_gap_cm-1": 17, "branch_groups": [{"branches": 6, "range_cm-1": [0, 141], "kinetic_energy_percent": {"Au": 94}}, {"branches": 3, "range_cm-1": [158, 206], "kinetic_energy_percent": {"Mn": 87, "Au": 13}}], "zero_point_energy_meV_per_atom": 21.3, "vibrational_free_energy_meV_per_atom": {"50 K": 20, "100 K": 13, "200 K": -15, "298 K": -55, "600 K": -220, "1000 K": -499}, "vibrational_entropy_J_per_K_mol_atoms": {"50 K": 7.7, "100 K": 18.8, "200 K": 33.8, "298 K": 43.4, "600 K": 60.5, "1000 K": 73.2}, "isochoric_heat_capacity_J_per_K_mol_atoms": {"50 K": 12.0, "100 K": 19.6, "200 K": 23.3, "298 K": 24.2, "600 K": 24.8, "1000 K": 24.9}, "isochoric_specific_heat_at_298_K_J_per_g_K": 0.162, "mean_on_site_force_constant_N_per_m": {"Mn": 97, "Au": 104}, "rms_displacement_along_one_axis_at_298_K_Å": {"Mn": 0.093, "Au": 0.098}, "rms_displacement_along_one_axis_at_0_K_Å": {"Mn": 0.045, "Au": 0.035}, "rms_displacement_by_axis_at_298_K_Å": {"Mn": {"c": 0.095, "perpendicular to c": 0.092}, "Au": {"c": 0.086, "perpendicular to c": 0.103}}}, "structure": {"cell": {"a": 3.387, "c": 8.754}, "sites": [["Mn", "2a", 0, 0, 0], ["Au", "4e", 0, 0, 0.3396]], "relaxed_in": "r²SCAN", "starting_structure": "a calculated one from the Materials Project"}, "ground_state": {"method": "r²SCAN", "program": "dft", "energy_above_hull_meV_per_atom": 0, "magnetic_order": "ferromagnetic", "kind_of_order_is_decided_in_this_method": false}, "notes_on_the_results": {"notes": ["The zone's boundary is listed only where a wave doubles the cell. The softest mode there has 90% of its kinetic energy on Au, and moves the atoms mostly perpendicular to c. Au moves furthest.", "The forces are those of its calculated ferromagnetic order at 0 K.", "The remaining notes are on the crystal's structure and ground state.", "The magnetic order is undecided, since the lowest states are too close to rank with confidence."]}, "run_times": {"this_property": ["r²SCAN single point (3 atoms, 4,096 k-points, spin-polarised): 27 s on 4 vCPUs (AMD EPYC).", "r²SCAN single point, 35 runs (spin-polarised): from 35 s (3 atoms, 4,096 k-points) to 4.2 min (12 atoms, 1,024 k-points) on 16 vCPUs, summing to 73 min.", "phonopy, phonon spectrum and thermal properties from given force constants (3 atoms): 1 s on 4 vCPUs (Intel Xeon).", "phonopy, phonon density of states from given force constants (3 atoms): 1 s on 4 vCPUs (Intel Xeon).", "phonopy, phonon dispersion from given force constants (3 atoms): 1 s on 4 vCPUs (Intel Xeon).", "Together these used 20 vCPU-hours."]}}